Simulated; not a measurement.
{"subject": "Segregation of Ru in place of Si to the (211) twin boundary of WSi2 (C11b)", "series": ["Guests in place of Si at the (211) twin boundary of WSi2 (C11b), in which the guest changes", "Ru in place of Si at the grain boundaries of WSi2 (C11b), in which the boundary changes"], "method": "Plane-wave PAW r²SCAN, at a cutoff of 450 eV, with no spin–orbit coupling, zero-point energy or entropy. The periodic cell has 162 sites and one guest for every 0.85 nm² of the boundary, 8.4 Å from its images. Its size is fixed, and its second boundary, whose atoms are held, is 12.9 Å away. The learned potential PET-MAD proposed forms at the boundary from 47 starts. r²SCAN relaxed 6 of those forms, mostly the likeliest to be lowest. The perfect crystal, in a cell of 81 sites, was searched likewise. Throughout, the perfect crystal included, the guest replaces one Si atom. It may prefer another sort of site, which isn't compared here. A guest beside a vacancy wasn't tried, and a large one may lie lower there. Relaxations ran to 0.015 eV/Å, looser than the program's default, on 4 k-points with a Gaussian smearing of 0.25 eV. Each energy is a single point on 27 k-points, at a smearing of 0.15 eV, with a search for lower electronic states, extrapolated to no smearing. In those the program solves a few k-points and interpolates to the rest, which isn't its default, and the search's trials take a coarser mesh. The other cells' meshes are about as dense. The other methods are such single points on r²SCAN's lowest structures, scaled to their own volume of WSi2: PBEsol (360 eV, lengths × 0.9988) and RPBE (360 eV, lengths × 1.011). Neighbours are an element's atoms up to 1.25 times as far as its nearest. A segregation energy is a form's energy less that of the guest's lowest form in the perfect crystal, so a negative one means that the boundary binds it. The perfect crystal's lowest form was also relaxed in r²SCAN in a cell of 432 sites. That changes its lowest energy by -0.05 eV in r²SCAN, -0.03 eV in PBEsol and -0.04 eV in RPBE, and the segregation energies count from there. Whether the guest would dissolve or precipitate isn't tested.", "known_errors": "In our tests on 6 cases in conducting compounds, twice the area moved the lowest segregation energy by 0.03 eV on average (3% of the mean size, and at most 0.05 eV), and the change in the work of separation by 0.02 eV on average (2% of the mean size, and at most 0.03 eV). Harder searches on other potentials found a form over 0.05 eV lower, in the bulk or at the boundary, in 1 of 20 random cases, and on the faces in 1 of 20. The wider cells were of NiAl, RuAl and TiN, the searches were in those, ZrN and TaN, and neither had a silicide or an antisite. In MoSi2 and WSi2 a defect's energy can converge slowly with the cell's size. So a weak binding's sign may differ at a lower coverage. ", "lab_check": "Too few measurements could be compared to pass or fail our segregation energies in conducting compounds. Against the only one, a loosely measured free energy in NiAl, r²SCAN bound the guest too strongly, by 438% of the measured size.", "clean_boundary": {"method": "r²SCAN", "crystal": "C11b", "disorientation_deg": 42.16, "energy_J_m2": 1.596, "excess_volume_A": 0.22, "work_of_separation_J_m2": 3.33, "roomiest_hole_radius_A": 2.23, "roomiest_hole_radius_in_the_bulk_A": 1.74, "repeat_in_coincidence_cells": 1, "found_by": "A search of 1,173 trials on interatomic potentials, ranked by the learned PET-MAD, varied the grains' slide, the boundary's number of atoms and its repeat, at the crystal's composition. r²SCAN relaxed the lowest candidates, and this is the lowest of those that ended soundly, or the simplest that ties with it."}, "in_the_perfect_crystal": [{"form": "in place of Si", "r²SCAN": {"site_without_the_guest": {"neighbours": "9 Si at a mean 2.88 Å and 5 W at a mean 2.61 Å", "Voronoi_volume_A3": 13.4}, "guest_to_neighbours_A": {"W": [2.51, 2.72, 2.72, 2.73, 2.73], "Si": [2.53, 2.53, 2.53, 2.53, 2.67]}, "guest_Voronoi_volume_A3": 13.4, "largest_move_of_the_host_A": 0.07, "guest_Bader_charge_e": -0.52, "guest_Hirshfeld_moment_muB": 0.0}, "PBEsol": {"guest_Hirshfeld_moment_muB": 0.0}, "RPBE": {"guest_Hirshfeld_moment_muB": 0.0}}], "at_the_boundary": [{"form": "off its site, on the plane, with one Si site (the tightest) left empty 1.6 Å away", "such_places_per_nm2": 3.51, "r²SCAN": {"site_without_the_guest": {"neighbours": "5 Si at a mean 2.59 Å and 4 W at a mean 2.48 Å", "Voronoi_volume_A3": 13.2}, "guest_off_that_site_A": 1.61, "guest_to_neighbours_A": {"Si": [2.28, 2.28, 2.31, 2.31], "W": [2.62, 2.68, 2.68, 2.91, 2.91]}, "guest_Voronoi_volume_A3": 13.6, "largest_move_of_the_host_A": 0.21, "guest_Bader_charge_e": -1.56, "guest_Hirshfeld_moment_muB": 0.0, "segregation_energy_eV": -2.8}, "PBEsol": {"guest_Hirshfeld_moment_muB": 0.0}, "RPBE": {"guest_Hirshfeld_moment_muB": 0.0}}, {"form": "in place of Si, on the plane (the roomiest site)", "such_places_per_nm2": 3.51, "r²SCAN": {"site_without_the_guest": {"neighbours": "7 Si at a mean 2.82 Å and 6 W at a mean 2.87 Å", "Voronoi_volume_A3": 15.3}, "guest_to_neighbours_A": {"Si": [2.48, 2.48, 2.5, 2.77, 2.77], "W": [2.69, 2.69, 2.7, 3.05, 3.13, 3.13]}, "guest_Voronoi_volume_A3": 15.1, "largest_move_of_the_host_A": 0.19, "guest_Bader_charge_e": -0.51, "guest_Hirshfeld_moment_muB": 0.0, "segregation_energy_eV": -2.31}}, {"form": "off its site, on the plane, with one Si site left empty 2.1 Å away", "such_places_per_nm2": 7.02, "r²SCAN": {"site_without_the_guest": {"neighbours": "5 Si at a mean 2.57 Å and 5 W at a mean 2.61 Å", "Voronoi_volume_A3": 13.4}, "guest_off_that_site_A": 2.12, "guest_to_neighbours_A": {"Si": [2.23, 2.27, 2.28, 2.29], "W": [2.63, 2.79, 2.82, 2.82, 2.84]}, "guest_Voronoi_volume_A3": 13.3, "largest_move_of_the_host_A": 1.09, "guest_Bader_charge_e": -1.61, "guest_Hirshfeld_moment_muB": 0.0, "segregation_energy_eV": -1.82}}, {"form": "in place of Si, 0.7 Å from the plane", "such_places_per_nm2": 7.02, "r²SCAN": {"site_without_the_guest": {"neighbours": "5 Si at a mean 2.59 Å and 4 W at a mean 2.59 Å", "Voronoi_volume_A3": 13.9}, "guest_off_that_site_A": 0.63, "guest_to_neighbours_A": {"Si": [2.18, 2.54, 2.54, 2.57], "W": [2.66, 2.7, 2.91, 2.98, 3.25, 3.25]}, "guest_Voronoi_volume_A3": 14.4, "largest_move_of_the_host_A": 0.3, "guest_Bader_charge_e": -0.86, "guest_Hirshfeld_moment_muB": 0.0, "segregation_energy_eV": -1.68}}, {"form": "in place of Si, 2.5 Å from the plane", "such_places_per_nm2": 7.02, "r²SCAN": {"site_without_the_guest": {"neighbours": "8 Si at a mean 2.84 Å and 5 W at a mean 2.64 Å", "Voronoi_volume_A3": 13.9}, "guest_off_that_site_A": 0.32, "guest_to_neighbours_A": {"Si": [2.44, 2.58, 2.59, 2.61, 2.83, 2.84, 2.98], "W": [2.61, 2.7, 2.73, 2.74, 2.93]}, "guest_Voronoi_volume_A3": 14.1, "largest_move_of_the_host_A": 0.17, "guest_Bader_charge_e": -0.51, "guest_Hirshfeld_moment_muB": 0.0, "segregation_energy_eV": -1.01}}], "lowest_form": {"segregation_energy_eV": {"r²SCAN": -2.8, "PBEsol": -2.6, "RPBE": -2.5}, "agreement": "The methods agree on the sign. In r²SCAN, PBEsol and RPBE the boundary binds the guest. They span 0.30 eV, or 11% of the largest."}, "cohesion": {"method": "The cell is parted at the weakest cut that was found for the clean boundary (others may be as weak) by 13 Å of vacuum, with a dipole correction, and relaxed. The change in the work of separation is the guest's energy on the faces less that in its lowest form at the boundary (Rice and Wang's measure), so a positive one strengthens it and a negative one embrittles it. This is ideal brittle parting, with no plasticity, and it matters only as far as the guest gathers there. r²SCAN relaxed 4 of the potential's forms on the faces.", "lab_check": "Too few measurements could be compared to pass or fail our changes to cohesion in conducting compounds. r²SCAN had the right sign for 0 of 2 guests that mechanical tests find to strengthen NiAl's boundaries, or for 2 of 2 with the guest left where the cut finds it. No other compound was checked.", "with_the_guest_in_its_lowest_form_on_or_just_under_either_face": {"form": "in place of Si, 0.9 Å beneath the outermost plane of a face that ends in Si, though open to the vacuum", "r²SCAN": {"site_without_the_guest": {"neighbours": "4 Si at a mean 2.59 Å and 4 W at a mean 2.61 Å"}, "guest_off_that_site_A": 0.45, "guest_to_neighbours_A": {"W": [2.5, 2.62, 2.69, 2.98], "Si": [2.61, 2.63, 2.67, 2.89, 2.97]}, "largest_move_of_the_host_A": 0.19, "guest_Bader_charge_e": -0.36, "guest_Hirshfeld_moment_muB": 0.0, "change_in_work_function_eV": 0.1, "segregation_energy_eV": -2.83}, "PBEsol": {"guest_Hirshfeld_moment_muB": 0.0}, "RPBE": {"guest_Hirshfeld_moment_muB": 0.0}, "change_in_work_of_separation_eV_per_guest": {"r²SCAN": -0.03, "PBEsol": -0.05, "RPBE": -0.01}, "at_this_coverage": {"r²SCAN": {"J_m2": -0.01, "percent_of_the_clean_work": -0.2}}, "agreement": "In r²SCAN, PBEsol and RPBE the value is within 0.05 eV of zero."}, "with_the_guest_left_where_that_cut_finds_it": {"form": "in place of Si, 0.2 Å beneath the outermost plane of a face that ends in Si", "r²SCAN": {"site_without_the_guest": {"neighbours": "2 Si at a mean 2.52 Å and 3 W at a mean 2.58 Å"}, "guest_off_that_site_A": 1.39, "guest_to_neighbours_A": {"Si": [2.28, 2.34], "W": [2.55, 2.6, 3.07]}, "largest_move_of_the_host_A": 0.23, "guest_Bader_charge_e": -0.91, "guest_Hirshfeld_moment_muB": 0.11, "change_in_work_function_eV": -0.12, "segregation_energy_eV": -1.37}, "PBEsol": {"guest_Hirshfeld_moment_muB": 0.0}, "RPBE": {"guest_Hirshfeld_moment_muB": 0.0}, "change_in_work_of_separation_eV_per_guest": {"r²SCAN": 1.43, "PBEsol": 1.46, "RPBE": 1.35}, "at_this_coverage": {"r²SCAN": {"J_m2": 0.27, "percent_of_the_clean_work": 8.0}}, "agreement": "The methods agree on the sign. In r²SCAN, PBEsol and RPBE it raises the work of this parting, which isn't the easiest. They span 0.11 eV, or 8% of the largest."}}, "structure": {"about": "The lowest form at the boundary, relaxed in r²SCAN, in Å, from the guest outwards. The boundary is normal to z.", "cell": [[9.336, 3.967, 0.0], [-2.873, 7.935, 0.0], [0.0, 0.0, 25.862]], "atoms": "Ru 0.00 0.00 0.00; Si -0.72 0.47 -2.11; Si -0.72 0.47 2.11; Si 1.81 -0.75 -1.22; Si 1.81 -0.75 1.22; W -1.46 2.18 0.00; W -0.57 -2.11 -1.56; W -0.57 -2.11 1.56; W 1.62 1.85 -1.57; W 1.62 1.84 1.57; Si 1.29 -3.18 0.00; Si 0.62 3.50 0.00; Si 3.50 0.86 0.00; Si -2.76 -0.93 2.34; Si -2.76 -0.93 -2.34; Si -3.71 0.79 0.00; Si -0.61 3.03 2.43; Si -0.61 3.03 -2.43; Si 0.15 -1.21 -3.85; Si 0.15 -1.21 3.85; W -3.57 -1.90 0.00; Si 2.33 0.23 -3.43; Si 2.33 0.23 3.43; W 3.73 -1.95 0.00; W -2.73 1.64 -2.99; W -2.73 1.64 2.99; W 2.34 -2.36 -2.99; W 2.34 -2.36 2.99; W 0.16 1.36 -4.35; W 0.16 1.36 4.35; Si -2.71 -3.45 -1.97; Si -2.71 -3.45 1.97; Si -0.57 -4.66 -1.23; Si -0.57 -4.66 1.23; Si 0.17 -3.73 -3.41; Si 0.17 -3.73 3.41; Si 1.60 4.43 -2.00; Si 1.61 4.44 2.00; Si 3.78 3.25 -1.23; Si 3.78 3.25 1.24; Si 4.47 -0.94 -2.46; Si 4.47 -0.94 2.46; Si -2.01 -0.05 -4.84; Si -2.01 -0.05 4.84; Si 2.31 2.76 -3.87; Si 2.31 2.76 3.87; W -2.00 -2.60 -4.36; W -2.00 -2.60 4.36; W 4.47 1.62 -2.98; W 4.47 1.62 2.98; Si -3.67 -4.40 0.00; Si -4.84 0.22 -3.42; Si -4.84 0.22 3.42; W -5.60 1.85 1.58; W -5.60 1.85 -1.58; Si -2.01 2.50 -5.27; Si -2.01 2.50 5.27; Si 0.16 3.91 -4.84; Si 0.16 3.91 4.84; Si 3.03 -1.47 -5.28; Si 3.03 -1.47 5.28; Si 0.87 -0.30 -6.23; Si 0.87 -0.30 6.23; W 0.87 -2.87 -5.77; W 0.87 -2.87 5.78; W 3.02 1.10 -5.78; W 3.02 1.10 5.78; Si -2.02 -5.16 -3.86; Si -2.02 -5.16 3.86; Si -4.16 -1.47 -5.27; Si -4.16 -1.47 5.27; Si -1.29 -1.73 -6.70; Si -1.29 -1.73 6.70; Si 5.19 -0.04 -4.84; Si 5.19 -0.04 4.84; Si 0.87 2.24 -6.71; Si 0.87 2.24 6.71; W -4.16 1.10 -5.78; W -4.16 1.10 5.78; W 2.31 5.33 -4.36; W 2.31 5.33 4.36; W -1.28 0.84 -7.17; W -1.28 0.84 7.17; Si -1.28 -4.26 -6.23; Si -1.28 -4.26 6.23; Si 3.03 3.67 -6.24; Si 3.03 3.67 6.24; Si -3.43 -0.55 -7.66; Si -3.43 -0.55 7.66; Si 1.58 -1.98 -8.09; Si 1.58 -1.98 8.09; Si -1.28 3.41 -7.66; Si -1.28 3.41 7.66; W -3.44 -3.12 -7.17; W -3.44 -3.12 7.17; Si 3.75 -0.55 -7.67; Si 3.75 -0.55 7.67; W 0.87 4.81 -7.17; W 0.87 4.81 7.17; W 1.59 0.57 -8.59; W 1.59 0.57 8.60; Si -3.44 1.99 -8.09; Si -3.44 1.99 8.09; Si 5.90 -1.73 -6.70; Si 5.90 -1.73 6.70; Si -0.56 -0.82 -9.07; Si -0.56 -0.82 9.07; Si 3.74 1.99 -8.09; Si 3.74 1.99 8.09; W -0.57 -3.39 -8.59; W -0.57 -3.39 8.59; Si -0.59 1.72 -9.51; Si -0.59 1.72 9.51; Si 1.59 3.15 -9.07; Si 1.59 3.15 9.07; Si -2.74 -2.25 -9.51; Si -2.74 -2.25 9.51; W -5.59 0.58 -8.60; W -5.59 0.58 8.60; W -2.73 0.32 -9.98; W -2.73 0.32 9.98; Si -2.71 -4.79 -9.07; Si -2.71 -4.79 9.07; Si 4.44 -2.25 -9.51; Si 4.44 -2.25 9.51; Si 2.34 -1.09 -10.49; Si 2.34 -1.09 10.49; W -0.58 4.29 -9.98; W -0.58 4.29 9.98; W 4.45 0.32 9.98; W 4.45 0.32 -9.98; Si -2.69 2.88 -10.49; Si -2.69 2.88 10.49; Si 0.16 -2.51 -10.94; Si 0.16 -2.51 10.94; Si 2.32 1.45 -10.94; Si 2.32 1.45 10.94; W 0.16 0.09 -11.36; W 0.16 0.09 11.36; Si -4.84 -1.09 -10.49; Si -4.84 -1.09 10.49; Si -2.02 -1.30 -11.72; Si -2.02 -1.30 11.72; Si 0.13 2.66 -11.72; Si 0.13 2.66 11.72; Si -4.86 1.45 -10.94; Si -4.86 1.45 10.94; W -1.99 -3.88 -11.36; W -1.99 -3.88 11.36; W 2.32 4.05 -11.36; W 2.32 4.05 11.36; Si 5.16 -1.30 -11.72; Si 5.16 -1.30 11.72; Si 1.13 -1.58 -12.93; Si -1.67 1.12 -12.93; W 3.10 -0.11 -12.93; Si 3.28 2.39 -12.93; W -4.08 -0.11 -12.93; W 0.95 -4.08 -12.93; Si 3.36 -2.85 -12.93; Si -3.90 2.39 -12.93; Si -3.82 -2.85 -12.93"}, "run_times": ["relaxations with the learned potential PET-MAD, which propose the guest's sites, 3 runs (81 to 162 atoms): 49 to 352 s each on 16 vCPUs (AMD EPYC, Intel Xeon).", "r²SCAN relaxation, 18 runs (81 to 162 atoms): 44 to 1,116 s each on 8 vCPUs (AMD EPYC, AMD EPYC 9755, Intel Xeon).", "r²SCAN single point, with a search for lower electronic states, in the DFT code, 4 runs (81 atoms): 245 to 402 s each on 8 vCPUs (AMD EPYC, Intel Xeon).", "PBEsol stresses of the perfect crystal, for its lattice, in the DFT code (3 atoms): 22 s on 16 vCPUs (AMD EPYC).", "PBEsol single point, with a search for lower electronic states, in the DFT code, 4 runs (81 atoms): 102 to 329 s each on 8 vCPUs (AMD EPYC, Intel Xeon).", "RPBE stresses of the perfect crystal, for its lattice, in the DFT code (3 atoms): 25 s on 16 vCPUs (AMD EPYC).", "RPBE single point, with a search for lower electronic states, in the DFT code, 4 runs (81 atoms): 116 to 335 s each on 8 vCPUs (AMD EPYC, Intel Xeon, Intel Xeon Platinum 8259CL).", "r²SCAN single point, with a search for lower electronic states, in the DFT code, 7 runs (162 atoms): 459 to 2,394 s each on 16 vCPUs (AMD EPYC, AMD EPYC 9755, Intel Xeon).", "PBEsol single point, with a search for lower electronic states, in the DFT code, 5 runs (162 to 432 atoms): 18 to 33 s each on one H100.", "PBEsol single point, with a search for lower electronic states, in the DFT code, 2 runs (162 atoms): 329 to 365 s each on 16 vCPUs (AMD EPYC, Intel Xeon).", "RPBE single point, with a search for lower electronic states, in the DFT code, 3 runs (162 atoms): 598 to 658 s each on 16 vCPUs (Intel Xeon).", "r²SCAN single point, with a search for lower electronic states, in the DFT code, 4 runs (162 to 432 atoms): 47 to 94 s each on one H100.", "RPBE single point, with a search for lower electronic states, in the DFT code, 4 runs (162 to 432 atoms): 23 to 37 s each on one H100.", "r²SCAN relaxation (432 atoms): 22 s on one H100."]}